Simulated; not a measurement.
{"formula": "HfB2O5", "space_group": "P2_1/c", "property": "cell", "units": {"volume": "Å³ per atom", "a": "Å", "b": "Å", "c": "Å", "β": "degrees"}, "notes": ["A calculated cell leaves out zero-point and thermal expansion, unless its method names them.", "The starting structure is a calculated one from the Materials Project, with 32 atoms in the primitive cell.", "A method without structure_from relaxed the crystal itself. Its time sums all of its runs on this crystal, with any search of magnetic orders. A method with structure_from starts from that ground state, whose runs its time leaves out, and so does one with relaxed_again_from, which then relaxes the crystal by its own method. Runs on elements and free atoms, which many crystals share, are mostly left out too. Machines differ, so like runs' times can differ severalfold. K-points are counted before symmetry."], "calculated": {"the local density approximation": [{"method": "LDA", "program": "our DFT code", "values": {"volume": 8.24, "a": 4.338, "b": 6.84, "c": 8.888, "β": 90.76}, "vCPU_hours": 0.25, "longest_run": "Our DFT code, LDA single point with band energies (32 atoms, 32 k-points, bands at 10 k-points): 28 s on 4 vCPUs (Intel Xeon)"}], "GGAs": [{"method": "AM05", "program": "VASP 6.6.1", "values": {"volume": 8.47, "a": 4.379, "b": 6.898, "c": 8.971, "β": 90.61}}, {"method": "BLYP", "program": "our DFT code", "values": {"volume": 8.91, "a": 4.465, "b": 7.01, "c": 9.109, "β": 90.55}, "vCPU_hours": 0.32, "longest_run": "Our DFT code, BLYP single point (32 atoms, 140 k-points): 21 s on 16 vCPUs (AMD EPYC)"}, {"method": "PBE", "program": "our DFT code", "values": {"volume": 8.7, "a": 4.424, "b": 6.961, "c": 9.041, "β": 90.63}, "vCPU_hours": 0.22, "longest_run": "Our DFT code, PBE single point (32 atoms, 36 k-points, spin-polarised): 19 s on 4 vCPUs (AMD EPYC)"}, {"method": "PBEsol", "program": "our DFT code", "values": {"volume": 8.46, "a": 4.377, "b": 6.9, "c": 8.964, "β": 90.7}, "vCPU_hours": 0.36, "longest_run": "Our DFT code, PBEsol single point with band energies (32 atoms, 36 k-points, bands at 93 k-points): 38 s on 16 vCPUs (AMD EPYC)"}, {"method": "revPBE", "program": "our DFT code", "values": {"volume": 8.85, "a": 4.451, "b": 6.997, "c": 9.092, "β": 90.54}, "vCPU_hours": 0.26, "longest_run": "Our DFT code, revPBE single point (32 atoms, 36 k-points, spin-polarised): 20 s on 4 vCPUs (AMD EPYC)"}, {"method": "RPBE", "program": "our DFT code", "values": {"volume": 8.9, "a": 4.461, "b": 7.01, "c": 9.108, "β": 90.52}, "vCPU_hours": 0.32, "longest_run": "Our DFT code, RPBE relaxation (32 atoms, 36 k-points, 7 steps): 29 s on 16 vCPUs (Intel Xeon)"}, {"method": "PBEsol, at 300 K with vibrations, on the crystal relaxed again in that", "program": "Our DFT code; the learned potential PET-OMAD; the learned potential PET-MAD; the learned potential PET-OMat", "relaxed_again_from": "r²SCAN", "calculation": "quasi-harmonic phonons", "notes": ["Learned potentials only chose its wavevectors and screened its stability."], "values": {"volume": 8.55}, "details": {"volume": "and 8.46 without them"}, "vCPU_hours": 7.9, "longest_run": "Our DFT code, PBEsol single point (32 atoms, 90 k-points): 50 s on 4 vCPUs (Intel Xeon)"}], "GGAs with dispersion forces": [{"method": "BEEF-vdW", "program": "VASP 6.6.1", "values": {"volume": 8.72, "a": 4.425, "b": 6.967, "c": 9.048, "β": 90.67}}, {"method": "optB86b-vdW", "program": "VASP 6.6.1", "values": {"volume": 8.55, "a": 4.39, "b": 6.927, "c": 8.994, "β": 90.76}}, {"method": "optB88-vdW", "program": "VASP 6.6.1", "values": {"volume": 8.6, "a": 4.402, "b": 6.941, "c": 9.011, "β": 90.77}}, {"method": "PBE+D3", "program": "our DFT code", "values": {"volume": 8.57, "a": 4.4, "b": 6.933, "c": 8.994, "β": 90.76}, "vCPU_hours": 0.25, "longest_run": "Our DFT code, PBE+D3 single point with band energies (32 atoms, 36 k-points, bands at 17 k-points): 26 s on 4 vCPUs (Intel Xeon)"}, {"method": "rev-vdW-DF2", "program": "VASP 6.6.1", "values": {"volume": 8.55, "a": 4.393, "b": 6.928, "c": 8.995, "β": 90.75}}, {"method": "revPBE+D3", "program": "our DFT code", "values": {"volume": 8.59, "a": 4.404, "b": 6.938, "c": 8.995, "β": 90.82}, "vCPU_hours": 0.25, "longest_run": "Our DFT code, revPBE+D3 single point with band energies (32 atoms, 36 k-points, bands at 17 k-points): 30 s on 4 vCPUs (Intel Xeon)"}, {"method": "rVV10", "program": "VASP 6.6.1", "values": {"volume": 8.75, "a": 4.428, "b": 6.981, "c": 9.061, "β": 90.82}}, {"method": "vdW-DF-cx", "program": "VASP 6.6.1", "values": {"volume": 8.5, "a": 4.38, "b": 6.914, "c": 8.981, "β": 90.77}}, {"method": "vdW-DF2", "program": "VASP 6.6.1", "values": {"volume": 8.99, "a": 4.474, "b": 7.039, "c": 9.135, "β": 90.75}}, {"method": "vdW-DF3-opt2", "program": "VASP 6.6.1", "values": {"volume": 8.52, "a": 4.387, "b": 6.92, "c": 8.984, "β": 90.76}}], "meta-GGAs": [{"method": "LAK", "program": "VASP 6.6.1", "values": {"volume": 8.61, "a": 4.408, "b": 6.938, "c": 9.006, "β": 90.72}}, {"method": "MS2", "program": "VASP 6.6.1", "values": {"volume": 8.42, "a": 4.372, "b": 6.892, "c": 8.945, "β": 90.74}}, {"method": "revTPSS", "program": "VASP 6.6.1", "values": {"volume": 8.54, "a": 4.388, "b": 6.923, "c": 8.993, "β": 90.74}}, {"method": "r²SCAN", "program": "our DFT code", "values": {"volume": 8.49, "a": 4.384, "b": 6.906, "c": 8.97, "β": 90.72}, "vCPU_hours": 0.29, "longest_run": "Our DFT code, r²SCAN single point (32 atoms, 144 k-points): 17 s on 16 vCPUs (Intel Xeon)"}, {"method": "r²SCAN", "program": "VASP 6.6.1", "values": {"volume": 8.46, "a": 4.379, "b": 6.898, "c": 8.967, "β": 90.7}}, {"method": "r²SCAN+D3", "program": "our DFT code", "values": {"volume": 8.43, "a": 4.373, "b": 6.894, "c": 8.95, "β": 90.77}, "vCPU_hours": 0.38, "longest_run": "Our DFT code, r²SCAN+D3 single point with band energies (32 atoms, 36 k-points, bands at 93 k-points): 25 s on 16 vCPUs (Intel Xeon)"}, {"method": "r²SCAN+D4", "program": "our DFT code", "values": {"volume": 8.44, "a": 4.375, "b": 6.897, "c": 8.955, "β": 90.76}, "vCPU_hours": 0.35, "longest_run": "Our DFT code, r²SCAN+D4 single point with band energies (32 atoms, 36 k-points, bands at 93 k-points): 26 s on 16 vCPUs (Intel Xeon)"}, {"method": "r²SCAN+rVV10", "program": "our DFT code", "values": {"volume": 8.43, "a": 4.372, "b": 6.895, "c": 8.95, "β": 90.8}, "vCPU_hours": 0.45, "longest_run": "Our DFT code, r²SCAN+rVV10 single point (32 atoms, 36 k-points, spin-polarised): 37 s on 16 vCPUs (Intel Xeon)"}, {"method": "SCAN", "program": "VASP 6.6.1", "values": {"volume": 8.41, "a": 4.367, "b": 6.886, "c": 8.948, "β": 90.72}}, {"method": "r²SCAN, at 300 K with vibrations", "program": "Our DFT code; the learned potential PET-OMAD; the learned potential PET-MAD; the learned potential PET-OMat", "structure_from": "r²SCAN", "calculation": "quasi-harmonic phonons", "notes": ["Learned potentials only chose its wavevectors and screened its stability."], "values": {"volume": 8.58}, "details": {"volume": "and 8.49 without them"}, "vCPU_hours": 10, "longest_run": "Our DFT code, r²SCAN single point (64 atoms, 16 k-points): 56 s on 16 vCPUs (Intel Xeon)"}], "hybrid functionals": [{"method": "B3LYP", "program": "our DFT code", "values": {"volume": 8.66, "a": 4.423, "b": 6.941, "c": 9.025, "β": 90.6}, "vCPU_hours": 1.1, "longest_run": "Our DFT code, B3LYP single point with band energies (32 atoms, 24 k-points, bands at 3 k-points): 87 s on 16 vCPUs (AMD EPYC)"}, {"method": "HSE06", "program": "our DFT code", "values": {"volume": 8.47, "a": 4.386, "b": 6.895, "c": 8.96, "β": 90.65}, "vCPU_hours": 0.79, "longest_run": "Our DFT code, HSE06 relaxation (32 atoms, 18 k-points, 5 steps): 38 s on 16 vCPUs (AMD EPYC)"}, {"method": "HSE06+D3", "program": "our DFT code", "values": {"volume": 8.34, "a": 4.36, "b": 6.865, "c": 8.912, "β": 90.79}, "vCPU_hours": 1.1, "longest_run": "Our DFT code, HSE06+D3 relaxation (32 atoms, 18 k-points, 6 steps): 72 s on 16 vCPUs (AMD EPYC)"}, {"method": "HSEsol", "program": "our DFT code", "values": {"volume": 8.31, "a": 4.355, "b": 6.855, "c": 8.909, "β": 90.7}, "vCPU_hours": 3.7, "longest_run": "Our DFT code, HSEsol relaxation (32 atoms, 18 k-points, 7 steps): 11 min on 16 vCPUs (Intel Xeon)"}, {"method": "PBE0", "program": "our DFT code", "values": {"volume": 8.47, "a": 4.386, "b": 6.896, "c": 8.96, "β": 90.65}, "vCPU_hours": 0.93, "longest_run": "Our DFT code, PBE0 relaxation (32 atoms, 18 k-points, 5 steps): 69 s on 16 vCPUs (AMD EPYC)"}, {"method": "r²SCAN0", "program": "our DFT code", "values": {"volume": 8.36, "a": 4.365, "b": 6.869, "c": 8.923, "β": 90.73}, "vCPU_hours": 0.84, "longest_run": "Our DFT code, r²SCAN0 relaxation (32 atoms, 18 k-points, 6 steps): 73 s on 16 vCPUs (Intel Xeon)"}, {"method": "r²SCANh", "program": "our DFT code", "values": {"volume": 8.43, "a": 4.376, "b": 6.891, "c": 8.95, "β": 90.72}, "vCPU_hours": 0.84, "longest_run": "Our DFT code, r²SCANh single point with band energies (32 atoms, 24 k-points, bands at 3 k-points): 43 s on 16 vCPUs (Intel Xeon)"}]}, "without_a_value": [{"methods": ["OFR2 in VASP"], "why": "Our set-up doesn't run it."}, {"methods": ["AFQMC on the volume, on r²SCAN in our DFT code"], "why": "Our set-up doesn't run it: AFQMC isn't set up for Hf, for want of an atomic dataset with which its Hartree–Fock and RPA parts are known to be sound."}]}